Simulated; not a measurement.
{"formula": "Sr3CaCoO6", "space_group": "R-3c", "property": "infrared spectrum", "method": {"name": "r²SCAN+U (U = 2.3 eV on Co), from the harmonic vibrations at Γ and the Born charges, with those charges from Berry phases, and with the electronic permittivity in HSE06", "program": "dft", "known_error": "In our tests of r²SCAN on 200 measured infrared and Raman lines of 41 crystals, half of the frequencies were within 1.6% and nine in ten within 7%, soft ones worst, but no intensity was compared with a measurement; none of those tests was on a magnet."}, "notes": ["In our tests HSE06's electronic permittivity was 5% below the measured one in MnO, and 7 to 25% below PBEsol+U's in four oxides.", "By symmetry, the optical modes are 4A1g + 10Eg, seen in Raman spectra alone; 6A2u + 11Eu, seen in infrared spectra alone; and 5A1u + 6A2g, seen in neither.", "Only a few kinds of bond are examined in naming a mode's motion, so it may also stretch others.", "The magnetic order has less symmetry than the atoms, and the modes are averaged over its domains, so any splitting that it causes is left out.", "The lines are at their harmonic, transverse frequencies. Stability away from Γ wasn't calculated. Intensities are areas, averaged over directions and for a mole of the formula as it's written. A relative one has the largest as 100, and is null where symmetry forbids the line. Brackets give the direction of the field that is absorbed. Only the main shares of the kinetic energy are given.", "The remaining notes are on the crystal's structure and ground state.", "In our tests on oxides, the gap in r²SCAN with a U missed measured ones by 0.5 eV on average, and was about as often too wide as too narrow.", "r²SCAN+U can choose the wrong magnetic order, or give one to a crystal that really has none."], "caution": "Some of these results are doubtful; see the notes after them.", "structure": {"cell": {"a": 9.596, "c": 11.311}, "sites": [["Sr", "18e", 0.3661, 0, 0.25], ["Ca", "6a", 0, 0, 0.25], ["Co", "6b", 0, 0, 0], ["O", "36f", 0.0219, 0.1734, 0.3991]], "relaxed_in": "r²SCAN+U (U = 2.3 eV on Co)", "starting_structure": "a guess, made by putting other elements into another crystal's structure, and relaxing or resizing it with learned potentials"}, "values": {"infrared_active_lines": 17, "strongest_line_cm-1": 461, "its_intensity_km_per_mol": 1691, "total_intensity_km_per_mol": 6949, "highest_polar_longitudinal_frequency_cm-1": 592, "lines": [{"frequency_cm-1": 116, "symmetry": "A1g", "relative_intensity": null, "raman_active": true, "kinetic_energy": "Sr 99%"}, {"frequency_cm-1": 121, "symmetry": "Eu (⊥ c)", "relative_intensity": 1, "raman_active": false, "kinetic_energy": "Sr 97%"}, {"frequency_cm-1": 121, "symmetry": "Eg", "relative_intensity": null, "raman_active": true, "kinetic_energy": "Sr 61%, Ca 25%"}, {"frequency_cm-1": 124, "symmetry": "A2g", "relative_intensity": null, "raman_active": false, "kinetic_energy": "Sr 98%"}, {"frequency_cm-1": 126, "symmetry": "Eg", "relative_intensity": null, "raman_active": true, "kinetic_energy": "Sr 98%"}, {"frequency_cm-1": 132, "symmetry": "A2u (∥ c)", "relative_intensity": 0, "raman_active": false, "kinetic_energy": "Sr 94%"}, {"frequency_cm-1": 163, "symmetry": "Eu (⊥ c)", "relative_intensity": 3, "raman_active": false, "kinetic_energy": "Sr 76%"}, {"frequency_cm-1": 164, "symmetry": "A2u (∥ c)", "relative_intensity": 10, "raman_active": false, "kinetic_energy": "Sr 45%, Co 21%, Ca 18%"}, {"frequency_cm-1": 166, "symmetry": "A1u", "relative_intensity": null, "raman_active": false, "kinetic_energy": "Sr 99%"}, {"frequency_cm-1": 169, "symmetry": "Eg", "relative_intensity": null, "raman_active": true, "kinetic_energy": "Sr 94%"}, {"frequency_cm-1": 179, "symmetry": "A2g", "relative_intensity": null, "raman_active": false, "kinetic_energy": "Sr 91%"}, {"frequency_cm-1": 198, "symmetry": "Eu (⊥ c)", "relative_intensity": 57, "raman_active": false, "kinetic_energy": "O 43%, Co 34%, Sr 20%", "motion": "shifts CoO₆ groups"}, {"frequency_cm-1": 208, "symmetry": "Eu (⊥ c)", "relative_intensity": 33, "raman_active": false, "kinetic_energy": "Sr 38%, O 37%, Co 20%"}, {"frequency_cm-1": 210, "symmetry": "Eg", "relative_intensity": null, "raman_active": true, "kinetic_energy": "Sr 43%, Ca 35%, O 22%"}, {"frequency_cm-1": 217, "symmetry": "A2g", "relative_intensity": null, "raman_active": false, "kinetic_energy": "O 98%", "motion": "turns CoO₆ groups"}, {"frequency_cm-1": 237, "symmetry": "A1g", "relative_intensity": null, "raman_active": true, "kinetic_energy": "O 99%", "motion": "turns CoO₆ groups"}, {"frequency_cm-1": 244, "symmetry": "A1u", "relative_intensity": null, "raman_active": false, "kinetic_energy": "Co 53%, O 46%", "motion": "shifts CoO₆ groups"}, {"frequency_cm-1": 244, "symmetry": "Eu (⊥ c)", "relative_intensity": 5, "raman_active": false, "kinetic_energy": "Ca 71%"}, {"frequency_cm-1": 281, "symmetry": "A2u (∥ c)", "relative_intensity": 2, "raman_active": false, "kinetic_energy": "O 97%", "motion": "bends CoO₆ groups"}, {"frequency_cm-1": 288, "symmetry": "Eg", "relative_intensity": null, "raman_active": true, "kinetic_energy": "O 98%", "motion": "turns CoO₆ groups"}, {"frequency_cm-1": 299, "symmetry": "A2g", "relative_intensity": null, "raman_active": false, "kinetic_energy": "Ca 71%, O 20%"}, {"frequency_cm-1": 314, "symmetry": "A1u", "relative_intensity": null, "raman_active": false, "kinetic_energy": "O 96%", "motion": "bends CoO₆ groups"}, {"frequency_cm-1": 322, "symmetry": "A2u (∥ c)", "relative_intensity": 88, "raman_active": false, "kinetic_energy": "Ca 52%, O 45%"}, {"frequency_cm-1": 330, "symmetry": "Eg", "relative_intensity": null, "raman_active": true, "kinetic_energy": "O 77%, Ca 23%", "motion": "turns CoO₆ groups"}, {"frequency_cm-1": 372, "symmetry": "Eg", "relative_intensity": null, "raman_active": true, "kinetic_energy": "O 99%", "motion": "stretches Co–O antisymmetrically"}, {"frequency_cm-1": 375, "symmetry": "Eu (⊥ c)", "relative_intensity": 6, "raman_active": false, "kinetic_energy": "O 73%, Co 24%", "motion": "bends CoO₆ groups"}, {"frequency_cm-1": 381, "symmetry": "Eu (⊥ c)", "relative_intensity": 5, "raman_active": false, "kinetic_energy": "O 80%, Co 19%", "motion": "bends CoO₆ groups"}, {"frequency_cm-1": 390, "symmetry": "Eu (⊥ c)", "relative_intensity": 1, "raman_active": false, "kinetic_energy": "O 96%", "motion": "bends CoO₆ groups"}, {"frequency_cm-1": 390, "symmetry": "Eg", "relative_intensity": null, "raman_active": true, "kinetic_energy": "O 97%"}, {"frequency_cm-1": 418, "symmetry": "Eu (⊥ c)", "relative_intensity": 27, "raman_active": false, "kinetic_energy": "O 90%", "motion": "stretches Co–O antisymmetrically"}, {"frequency_cm-1": 431, "symmetry": "Eg", "relative_intensity": null, "raman_active": true, "kinetic_energy": "O 95%", "motion": "bends CoO₆ groups"}, {"frequency_cm-1": 442, "symmetry": "A2u (∥ c)", "relative_intensity": 42, "raman_active": false, "kinetic_energy": "Co 57%, O 31%", "motion": "stretches Co–O antisymmetrically"}, {"frequency_cm-1": 461, "symmetry": "Eu (⊥ c)", "relative_intensity": 100, "raman_active": false, "kinetic_energy": "O 64%, Co 28%", "motion": "bends CoO₆ groups"}, {"frequency_cm-1": 461, "symmetry": "A2g", "relative_intensity": null, "raman_active": false, "kinetic_energy": "O 80%, Ca 20%", "motion": "bends CoO₆ groups"}, {"frequency_cm-1": 461, "symmetry": "A2u (∥ c)", "relative_intensity": 16, "raman_active": false, "kinetic_energy": "O 86%", "motion": "bends CoO₆ groups"}, {"frequency_cm-1": 464, "symmetry": "Eg", "relative_intensity": null, "raman_active": true, "kinetic_energy": "O 95%"}, {"frequency_cm-1": 472, "symmetry": "A1u", "relative_intensity": null, "raman_active": false, "kinetic_energy": "O 68%, Co 32%", "motion": "stretches Co–O antisymmetrically"}, {"frequency_cm-1": 491, "symmetry": "A1g", "relative_intensity": null, "raman_active": true, "kinetic_energy": "O 100%", "motion": "bends CoO₆ groups"}, {"frequency_cm-1": 505, "symmetry": "Eu (⊥ c)", "relative_intensity": 12, "raman_active": false, "kinetic_energy": "O 77%, Co 22%"}, {"frequency_cm-1": 529, "symmetry": "A1u", "relative_intensity": null, "raman_active": false, "kinetic_energy": "O 90%", "motion": "bends CoO₆ groups"}, {"frequency_cm-1": 530, "symmetry": "A2g", "relative_intensity": null, "raman_active": false, "kinetic_energy": "O 98%", "motion": "stretches Co–O symmetrically"}, {"frequency_cm-1": 551, "symmetry": "A1g", "relative_intensity": null, "raman_active": true, "kinetic_energy": "O 100%", "motion": "stretches Co–O symmetrically"}]}, "ground_state": {"method": "r²SCAN+U", "program": "dft", "energy_above_hull_meV_per_atom": 0, "magnetic_order": "ferromagnetic", "kind_of_order_is_decided_in_this_method": false}, "notes_on_the_results": {"notes": ["The second strongest line, at 322 cm⁻¹, is 88% as strong as the strongest, so a small error could make them change places.", "The Born charges, as means over directions and each element's atoms, are 2.61 for Sr, 2.23 for Ca, 2.62 for Co and −2.11 for O. A line's dipole needn't follow from the mean Born charges, since their principal values run from 2.03 to 3.25 for Sr, from 1.43 to 3.85 for Ca and from −3.11 to −1.56 for O.", "The remaining notes are on the crystal's structure and ground state.", "The magnetic order is undecided, since the lowest states are too close to rank with confidence.", "The gap depends on the order: in r²SCAN+U and on the same k-points, another state, with opposed spins and no net moment, has a gap that is 0.11 eV wider."]}, "run_times": {"this_property": ["r²SCAN+U finite-difference Γ-point phonons with their ground state (22 atoms, 48 k-points, spin-polarised): 20 min on 16 vCPUs (Intel Xeon).", "r²SCAN+U single point with Berry-phase polarisation, 34 runs (22 atoms, 5×5×5 k-mesh, spin-polarised): 17 s to 3.4 min each on 16 vCPUs, summing to 44 min.", "HSE06 single point (22 atoms, 16 k-points, spin-polarised): 18 min on 16 vCPUs (Intel Xeon).", "HSE06 DFPT permittivity and Born charges with their ground state (22 atoms, 16 k-points, further k-points of its own for the field's response, spin-polarised): 14 min on 32 vCPUs (Intel Xeon).", "Together these used 30 vCPU-hours."]}}